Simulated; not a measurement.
{"formula": "BaPdAgAu", "space_group": "R3m", "property": "Mössbauer parameters", "of": {"nucleus": "197Au"}, "method": {"name": "r²SCAN", "program": "dft", "known_error": "Those of linear gold(I) were 11 to 38% too small, and those of square-planar gold(III) up to 1.9 mm/s off, most of all where the measured one is near zero."}, "notes": ["Spin–orbit coupling is left out, which can move the gradients at and beside Au. In our tests it moved some heavy elements' by next to nothing, and Bi's in Bi₂Se₃ by over half.", "The line was fitted to shifts from −1.47 to +2.45 mm/s, so one outside that range may be further off."], "values": {"sites": {"Au": {"isomer_shift_mm_per_s": null, "quadrupole_splitting_mm_per_s": 3.64, "Vzz_1e21_V_per_m2": 34.3, "asymmetry": 0, "Vzz_axis": "along c"}}}, "structure": {"cell": {"a": 4.709, "c": 16.111}, "sites": [["Ba", "3a", 0, 0, 0], ["Pd", "3a", 0, 0, 0.1912], ["Ag", "3a", 0, 0, 0.502], ["Au", "3a", 0, 0, 0.8025]], "relaxed_in": "r²SCAN", "starting_structure": "a calculated one from the Alexandria database"}, "ground_state": {"method": "r²SCAN", "program": "dft", "energy_above_hull_meV_per_atom": 90, "magnetic_order": "none"}, "notes_on_the_results": {"notes": ["The parameters are for atoms at rest. Velocities are for the γ ray of 77.3 keV. The splitting has the sign of eQVzz, for the ground level's tabulated quadrupole moment Q of +547 mb (Stone, IAEA, INDC(NDS)-0833, 2021).", "At Au the isomer shift comes out as +4.42 mm/s.", "By Löwdin's projections in the DFT code, Au's d orbitals hold 9.73 electrons, and dxy + dx²−y² − (dxz + dyz)/2 − dz² is −0.01, with z along the axis of Vzz. These counts move charge from anions to cations, so they compare only between sites with like neighbours, and to about 0.03 electron. A positive imbalance makes Vzz more positive, but uneven p orbitals, which aren't counted, often outweigh it.", "The isomer shift is against a source in Pt, from the density at the nucleus by a straight line that is fitted to the measured shifts of 12 sites. It misses those by nearly a fifth of their range, so the shift isn't given as a value."]}, "run_times": {"this_property": ["r²SCAN single point with electric field gradients (4 atoms, 12,348 k-points): 4.8 min on 4 vCPUs (Intel Xeon).", "r²SCAN single point with electric field gradients on a coarser k-mesh as a check (4 atoms, 4,500 k-points): 59 s on 4 vCPUs (Intel Xeon).", "r²SCAN single point (4 atoms, 1,960 k-points): 40 s on 4 vCPUs (Intel Xeon).", "Together these used 26 vCPU-minutes."]}}